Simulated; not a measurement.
{"fragment": "Ni(CH2CHCH2)Cp", "formula": "NiC8H10", "covered_by": "Al*, 12 in the cell, or 12.8 a nm²", "abbreviations": {"Cp": "cyclopentadienyl, C5H5"}, "face": "NiAl(110)", "about": "Part of a network of reactions for the thermal atomic layer deposition of NiAl on itself. The slab was cut from the crystal at rev-vdW-DF2's lattice (a = 2.881 Å), and is 6.2 Å thick, with its lowest 50% of atoms held and Al and Ni outermost. In rev-vdW-DF2 it had the lowest surface energy of 8 endings of 5 low-index faces that aren't polar, each in its smallest cell, at chemical potentials midway between those of the film's equilibria with its two neighbouring solids. In rev-vdW-DF2's tests of this slab with Cl, CO and an adatom, a finer k-mesh than the energies' moved an energy of adsorption by up to 0.02 eV (1.2%), a wider cell (where the site was the same) by 0.01 eV (1.1%), and more held layers by 0.04 eV (2.9%), where the percentages are of those energies' mean size.", "method": "Plane-wave PAW DFT in our DFT code. rev-vdW-DF2 made the structures and vibrations, from starts that learned potentials proposed, and r²SCAN+rVV10, optB88-vdW and RPBE are single points on those structures. optB88-vdW is close kin to rev-vdW-DF2, so their agreement shows little. RPBE has no dispersion, so it binds large fragments too weakly, to the slab and to each other. A star marks what is adsorbed. Energies are electronic, with no zero-point energy unless they say so. PET-MAD ran with D3 dispersion. The slab is Al32Ni32, with its lowest 32 atoms held, in a cell of 0.94 nm² by 27.5 Å, with a dipole correction. Its k-mesh is 2×2 shifted for structures and 3×3 for energies, which are extrapolated from a Gaussian smearing of 0.2 eV. Each energy had a search for lower electronic states. rev-vdW-DF2's also tested for a magnet, and the other methods have spin only where it found one. In a bond or a structure the slab's atoms are marked (s) and the layer's (l), and z is from the slab's highest atom under the layer alone. Atoms count as bonded within 1.22 times the sum of their covalent radii plus 0.1 Å, and hollows of different stacking aren't told apart. Wavenumbers are with the slab held still, so by the reduced mass the stretch of a bond to one of its atoms is too low, by up to about half where that atom is much the lighter. The layer is held still too, so the stretch of a heavy atom's bond to one of its light atoms can be several times too low. The layer serves as the surface. Its atoms stay near their places in the lowest arrangement found in which all touch the slab, and none of the slab's moves by over about 1.8 Å. Each energy is taken against that layer alone. Whatever the equation names is added to the whole layer. Whether such a layer would form, or last at a process's temperature, isn't tested here.", "the_layer_alone_in_rev-vdW-DF2": {"copies_by_their_bonds": {"Al to 2 Al and 2 Ni": 8, "Al to 2 Al": 4}, "contacts_of_bonding_length_between_copies": {"Al–Al": 24}}, "known_errors": ["Against 9 binding energies of H, O and small molecules on Ru, Rh and Ir, derived from measurements, the mean absolute error was 0.33 eV (29% of the mean size) in rev-vdW-DF2, 0.49 (43%) in r²SCAN+rVV10, 0.33 (29%) in optB88-vdW and 0.29 (25%) in RPBE. In rev-vdW-DF2, all of them were too strong. RPBE's error is mostly that of NH₃ and two alkanes, which it binds too weakly or not at all. In rev-vdW-DF2, 7 differences between them of over 0.2 eV (0.61 on average) were 25% off, and 100% had the right sign. So rev-vdW-DF2 missed our pass mark (0.2 eV and 25%, with differences under 50% off and 85% right in sign). Trends between faces are barely tested. No measured case had a halogen, a precursor or a large ligand, or was on Mo or a compound.", "In all 26 whole reactions that were checked against tabulated enthalpies (of metal halides, carbonyls and RuO₄), all four methods put the way from the gaseous precursor to the film too far uphill, by a mean 1.6 to 1.9 eV a molecule (47% to 57% of the mean size). Their spread doesn't show this error, and how it's shared among the steps is unknown.", "That check is of clean faces. Among spectators only two values were checked, water's binding among O on Ru and CO's barrier to burning among O on Rh (with 0.44 of a layer, against the measured 0.5), and the mean absolute error was 0.18 eV (20% of the mean size) in rev-vdW-DF2, 0.33 (37%) in r²SCAN+rVV10, 0.18 (21%) in optB88-vdW and 0.27 (30%) in RPBE. These are too few for a pass.", "A lower arrangement may exist. A fragment that is no step's reactant has seldom had such a start.", "Of 161 random states and tops on covered faces, a search twice as long from another seed found one lower by over 0.1 eV for 29 (18%), by 1.12 eV at most, and only a higher one for 25. It found one for 1 of the 2 that had none.", "In 14 random cases with no spin in the narrower cells, VASP's r²SCAN+rVV10 gave the saddles' heights over their two ends within 0.008 eV of this program's on average (1.0% of their mean size), and 0.04 eV at worst."], "search": "The learned potential PET-MAD relaxed 112 starts, and then 96 changes to the lowest. The starts brought the free molecule down onto the layer, and as that could bond its centre to the surface, 72 more were docked. Another learned potential relaxed the lowest again, with more starts. DFT relaxed 8 of the proposed structures. The given state is from one that was taken from the path of a step.", "reaction": "Ni(CH2CHCH2)Cp(g) → Ni(CH2CHCH2)(Cp)*", "its_energy_eV": {"covered": {"rev-vdW-DF2": -1.95, "r²SCAN+rVV10": -1.96, "optB88-vdW": -2.1, "RPBE": -0.61, "range": "1.49 eV, 90% of their mean size (0.15 eV without RPBE)", "signs": "agree"}, "clean": {"rev-vdW-DF2": -0.6, "r²SCAN+rVV10": -0.67, "optB88-vdW": -0.69, "RPBE": 0.18}}, "rise_from_the_clean_face_eV": {"rev-vdW-DF2": -1.35, "r²SCAN+rVV10": -1.29, "optB88-vdW": -1.41, "RPBE": -0.78, "range": "0.63 eV, 52% of their mean size (0.12 eV without RPBE)", "signs": "agree"}, "in_rev-vdW-DF2": {"bonded": "Ni to 4 Al; C to 1 Al (×3)", "bonded_on_the_clean_face": "no bond to the slab", "bonds_to_the_slab_Å": {"Ni1–Al(l)": [2.29, 2.35, 2.42, 2.5], "C7–Al(l)": [2.08], "C16–Al(l)": [2.43], "C18–Al(l)": [2.23]}, "own_bonds_Å": {"Ni1–C2": 2.1, "Ni1–C5": 2.15, "C2–C5": 1.4, "C5–C7": 1.5, "Ni1–C10": 2.25, "C10–C12": 1.42, "C12–C14": 1.4, "C14–C16": 1.41, "C10–C18": 1.46, "C16–C18": 1.43}, "bader_charge_e": "not given, as its basins were doubtful", "work_function_eV": {"the_layer_alone": 4.4, "with_it": 4.07}, "structure_Å": "Ni1 0.00 0.00 3.84; C2 -0.15 1.88 4.78; H3 -0.50 2.73 4.18; H4 -0.76 1.66 5.66; C5 1.20 1.53 4.74; H6 1.59 0.92 5.57; C7 2.28 2.30 4.02; H8 2.49 3.23 4.61; H9 3.21 1.71 4.05; C10 0.06 -1.23 5.73; H11 -0.20 -0.33 6.28; C12 -0.83 -2.32 5.52; H13 -1.92 -2.25 5.53; C14 -0.09 -3.48 5.25; H15 -0.49 -4.45 4.98; C16 1.29 -3.16 5.33; H17 2.12 -3.86 5.23; C18 1.41 -1.76 5.61; H19 2.31 -1.27 5.97; Al(l) 1.62 -1.73 3.39; Al(l) -1.80 0.90 2.62; Al(l) -0.81 -1.58 2.08; Al(l) 0.97 0.58 1.85; Al(l) 2.24 3.04 2.08"}, "notes": ["Ni(CH2CHCH2)(Cp)* is bound differently on the clean face (no bond to the slab), so the two faces' values are of unlike states."], "notes_on_the_results": {"doubts": ["Ni(CH2CHCH2)(Cp)* moves an atom of the slab or the layer by 0.85 Å, so it doesn't simply lie on the face as that was cut."]}, "run_times": ["a search for a fragment's layers with the learned potential PET-MAD (84 atoms): 852 s on 16 vCPUs (AMD EPYC).", "anneals by molecular dynamics, and relaxations with a learned potential, and not DFT (76 atoms): 113 s on one shared H100.", "relaxations with a learned potential, and not DFT, 2 runs (76 to 95 atoms): 1 to 30 s each on one shared H100.", "rev-vdW-DF2 relaxation of a slab in our DFT code, 13 runs (76 to 95 atoms): 21 to 958 s each on 16 vCPUs (AMD EPYC, Intel Xeon).", "rev-vdW-DF2 single point on a slab in our DFT code, with a search for lower electronic states, 4 runs (76 to 95 atoms): 25 to 753 s each on 16 vCPUs (AMD EPYC, Intel Xeon).", "a search for a fragment's poses with the learned potential PET-MAD (95 atoms): 1,262 s on 16 vCPUs (AMD EPYC).", "r²SCAN+rVV10 single point on a slab in our DFT code, with a search for lower electronic states, 2 runs (76 to 95 atoms): 108 to 127 s each on 16 vCPUs (AMD EPYC, Intel Xeon).", "optB88-vdW single point on a slab in our DFT code, with a search for lower electronic states, 2 runs (76 to 95 atoms): 31 to 58 s each on 16 vCPUs (AMD EPYC, Intel Xeon).", "RPBE single point on a slab in our DFT code, with a search for lower electronic states, 2 runs (76 to 95 atoms): 27 to 136 s each on 16 vCPUs (AMD EPYC, Intel Xeon).", "rev-vdW-DF2 force constants of an adsorbate by finite differences in our DFT code, 4 runs (95 atoms): 339 to 819 s each on 16 vCPUs (AMD EPYC, Intel Xeon)."]}